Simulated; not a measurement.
{"formula": "Tl3Pu2TiTe6", "space_group": "C2/m", "property": "electric field gradients and quadrupole couplings", "method": {"name": "r²SCAN+rVV10", "program": "dft", "known_error": "In our tests on 74 crystals, none a known magnet or with a U, 83 quadrupole couplings lay typically 10% from the measured ones, but small ones can be far off, and in four salts with nearly degenerate d orbitals Fe's Mössbauer splittings were mostly 1.6 to 3 times too large."}, "notes": ["The gradients are for atoms at rest. Vzz is the tensor's principal value of largest size. A coupling is the size of eQVzz/h, for the isotope's tabulated quadrupole moment Q (Stone, IAEA, INDC(NDS)-0833, 2021). A site's number counts its element's sites in the structure's order.", "Spin–orbit coupling is left out, which can move the gradients at and beside Tl, Pu and Te. In our tests it moved some heavy elements' by next to nothing, and Bi's in Bi₂Se₃ by over half.", "We haven't compared a gradient at Tl1 and Tl2 with measurement, so the known error doesn't cover it.", "The gradients are those of the magnetic state, whose order, uneven filling of the orbitals or slight distortion can give a site a gradient or an asymmetry that the structure's symmetry forbids. Where it makes a site's atoms differ, the largest is given. An NQR line leaves out the hyperfine field of that order, which would split it.", "The remaining notes are on the crystal's structure and ground state.", "A partly filled 5f shell has several states in r²SCAN, and a calculation can end in one that is up to 0.1 eV per atom above the lowest, with another gap and another ranking of the magnetic orders.", "r²SCAN+rVV10 can choose the wrong magnetic order, or give one to a crystal that really has none."], "caution": "Some of these results are doubtful; see the notes after them.", "structure": {"cell": {"a": 7.581, "b": 13.209, "c": 8.398, "beta": 107.92}, "sites": [["Tl", "2a", 0, 0, 0], ["Tl", "4g", 0, 0.3231, 0], ["Pu", "4h", 0, 0.1634, 0.5], ["Ti", "2d", 0, 0.5, 0.5], ["Te", "4i", 0.264, 0, 0.7204], ["Te", "8j", 0.2228, 0.3454, 0.7074]], "relaxed_in": "r²SCAN+rVV10", "starting_structure": "a calculated one from the Alexandria database"}, "values": {"sites": {"Tl1": {"Vzz_1e21_V_per_m2": 7.24, "asymmetry": 0.85}, "Tl2": {"Vzz_1e21_V_per_m2": -4.91, "asymmetry": 0.22}, "Pu": {"Vzz_1e21_V_per_m2": null}, "Ti": {"Vzz_1e21_V_per_m2": 5.95, "asymmetry": 0.41, "Vzz_axis": "along b", "isotope": "49Ti", "quadrupole_coupling_size_MHz": 35.5, "highest_NQR_line_MHz": 7.48}, "Te1": {"Vzz_1e21_V_per_m2": 8.96, "asymmetry": 0.42}, "Te2": {"Vzz_1e21_V_per_m2": 7.56, "asymmetry": 0.42}}}, "ground_state": {"method": "r²SCAN+rVV10", "program": "dft", "energy_above_hull_meV_per_atom": 23, "magnetic_order": "ferromagnetic"}, "notes_on_the_results": {"notes": ["In 10²¹ V/m², Vzz comes out as +8.76 (asymmetry 0.60) at Pu. That isn't given as a value, since the f shell may be partly filled, and this calculation can't be relied on for which of its orbitals are filled.", "Where the asymmetry is near 1, Vzz's sign and axis say little.", "The remaining notes are on the crystal's structure and ground state.", "The ground state's moments on plutonium are the spins alone, without the orbital moments that spin–orbit coupling brings. The real moments on plutonium, and their order, may be quite different, or they may vanish.", "Calculated moments can open a gap as narrow as this crystal's in one that is really a metal, as r²SCAN's do in TaSe₂, though a real gap may also be wider."]}, "run_times": {"this_property": ["r²SCAN+rVV10 single point with electric field gradients (12 atoms, 144 k-points, spin-polarised): 2.5 min on 16 vCPUs (Intel Xeon)."]}}